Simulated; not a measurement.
{"series": "Ti(CH3)Cl3* + SiH3* → Ti(CH3)Cl2* + SiH3Cl*, on the clean faces of conductors", "what_changes": "the face", "about": "These values are gathered from the members' own records, and the series may have further members that aren't given here. A pair of members is compared in the methods that have both. The methods disagree on it if two put it in opposite orders, each by more than any stated margin, and it's otherwise too close to tell if one is within that margin. Signs are counted likewise. A percentage is null where the mean size is within the margin. Agreement between methods doesn't show that they're right.", "quantities": [{"quantity": "the reaction's energy, in eV", "methods_and_checks": ["Plane-wave PAW DFT. rev-vdW-DF2 made the structures and vibrations, from starts that learned potentials proposed, and r²SCAN+rVV10, optB88-vdW and RPBE are single points on those structures. optB88-vdW is close kin to rev-vdW-DF2, so their agreement shows little, and RPBE has no dispersion, so it binds large fragments too weakly. A star marks what is adsorbed. Each fragment is alone in its cell on a clean face, where a film that grows is crowded and rough. Energies are electronic, with no zero-point energy unless they say so. Against 9 binding energies of H, O and small molecules on Ru, Rh and Ir, derived from measurements, the mean absolute error was 0.33 eV (29% of the mean size) in rev-vdW-DF2, 0.49 (43%) in r²SCAN+rVV10, 0.33 (29%) in optB88-vdW and 0.29 (25%) in RPBE. In rev-vdW-DF2, all of them were too strong. RPBE's error is mostly that of NH₃ and two alkanes, which it binds too weakly or not at all. In rev-vdW-DF2, 7 differences between them of over 0.2 eV (0.61 on average) were 25% off, and 100% had the right sign. So rev-vdW-DF2 missed our pass mark (0.2 eV and 25%, with differences under 50% off and 85% right in sign). Trends between faces are barely tested. No measured case had a halogen, a precursor or a large ligand, or was on Mo or a compound. In all 26 whole reactions that were checked against tabulated enthalpies (of metal halides, carbonyls and RuO₄), all four methods put the way from the gaseous precursor to the film too far uphill, by a mean 1.6 to 1.9 eV a molecule (47% to 57% of the mean size). Their spread doesn't show this error, and how it's shared among the steps is unknown."], "members": [{"member": "C49-TiSi₂(021)", "note": "Ti(CH3)Cl3* is taken as it lands from the gas, with no full bond from its Ti to the slab. A form with one may be much lower, and may be the one in which it lands on another face. SiH3Cl* is taken as it lands from the gas, with no full bond from its Si to the slab. A form with one may be much lower, and may be the one in which it lands on another face. Ti(CH3)Cl2* moves an atom of the slab by 1.48 Å, so it doesn't simply lie on the face as that was cut.", "rev-vdW-DF2": -0.18, "r²SCAN+rVV10": -0.16, "optB88-vdW": -0.04, "RPBE": 0.55}, {"member": "C54-TiSi₂(111)", "note": "SiH3Cl* is taken as it lands from the gas, with no full bond from its Si to the slab. A form with one may be much lower, and may be the one in which it lands on another face. SiH3Cl* has a pose 0.24 eV lower in rev-vdW-DF2 that counts as broken, though its Si–H distance is only 1.93 Å, so its energy depends on where a bond is taken to end.", "rev-vdW-DF2": 0.61, "r²SCAN+rVV10": 0.68, "optB88-vdW": 0.62, "RPBE": 0.62}, {"member": "C54-TiSi₂(131)", "rev-vdW-DF2": 0.24, "r²SCAN+rVV10": 0.25, "optB88-vdW": 0.16, "RPBE": 0.0}, {"member": "Ti₅Si₃(0001)", "note": "Ti(CH3)Cl3* has no spin in r²SCAN+rVV10, which would make the slab a stronger magnet. Its energy includes rev-vdW-DF2's change with spin less the clean slab's, of -0.03 eV. Ti(CH3)Cl3* had the program's warning on its electronic state: unconfirmed state. SiH3* has no spin in r²SCAN+rVV10, which would make the slab a stronger magnet. Its energy includes rev-vdW-DF2's change with spin less the clean slab's, of -0.02 eV. SiH3* had the program's warning on its electronic state: unconfirmed state. Ti(CH3)Cl2* has no spin in r²SCAN+rVV10, which would make the slab a stronger magnet. Its energy includes rev-vdW-DF2's change with spin less the clean slab's, of -0.03 eV. Ti(CH3)Cl2* had the program's warning on its electronic state: unconfirmed state. SiH3Cl* has no spin in r²SCAN+rVV10, which would make the slab a stronger magnet. Its energy includes rev-vdW-DF2's change with spin less the clean slab's, of -0.01 eV. SiH3Cl* had the program's warning on its electronic state: unconfirmed state.", "rev-vdW-DF2": -0.38, "r²SCAN+rVV10": -0.41, "optB88-vdW": -0.32, "RPBE": -0.3}], "agreement": {"margin": 0.05, "all methods but RPBE": {"on_each_member's_sign": {"agree": 3, "disagree": 0, "too_close_to_tell": 1}, "on_each_pair's_order": {"agree": 6, "disagree": 0}}, "all methods": {"on_each_member's_sign": {"agree": 2, "disagree": 1, "too_close_to_tell": 1}, "on_each_pair's_order": {"agree": 5, "disagree": 1}}, "r²SCAN+rVV10 against rev-vdW-DF2": {"on_each_member's_sign": {"agree": 4, "disagree": 0}, "on_each_pair's_order": {"agree": 6, "disagree": 0}, "mean_difference": 0.0175, "mean_absolute_difference_as_percent_of_the_mean_size": 9.2, "mean_absolute_difference_in_changes_between_members_as_percent_of_their_mean_size": 9.1}, "optB88-vdW against rev-vdW-DF2": {"on_each_member's_sign": {"agree": 3, "disagree": 0, "too_close_to_tell": 1}, "on_each_pair's_order": {"agree": 6, "disagree": 0}, "mean_difference": 0.0325, "mean_absolute_difference_as_percent_of_the_mean_size": 20.6, "mean_absolute_difference_in_changes_between_members_as_percent_of_their_mean_size": 20.9}, "RPBE against rev-vdW-DF2": {"on_each_member's_sign": {"agree": 2, "disagree": 1, "too_close_to_tell": 1}, "on_each_pair's_order": {"agree": 5, "disagree": 1}, "mean_difference": 0.145, "mean_absolute_difference_as_percent_of_the_mean_size": 75.2, "mean_absolute_difference_in_changes_between_members_as_percent_of_their_mean_size": 87.9}}}, {"quantity": "the barrier, as the rise from the reactants to the highest of them, the top and the products, in eV", "methods_and_checks": ["Plane-wave PAW DFT. rev-vdW-DF2 made the structures and vibrations, from starts that learned potentials proposed, and r²SCAN+rVV10, optB88-vdW and RPBE are single points on those structures. optB88-vdW is close kin to rev-vdW-DF2, so their agreement shows little, and RPBE has no dispersion, so it binds large fragments too weakly. A star marks what is adsorbed. Each fragment is alone in its cell on a clean face, where a film that grows is crowded and rough. Energies are electronic, with no zero-point energy unless they say so. Against 15 barriers of small molecules on Ru, Rh, Ir and NiAl, derived from measurements (three are those of functionals that match molecular beams, one of them RPBE), the mean absolute error was 0.41 eV (46% of the mean size) in rev-vdW-DF2, 0.50 (55%) in r²SCAN+rVV10, 0.35 (39%) in optB88-vdW and 0.16 (18%) in RPBE. On average rev-vdW-DF2 put the 7 from the gas 0.56 eV (77%) too low, the 5 splittings on the surface 0.29 eV (31%) too low and the 3 recombinations 0.28 eV (22%) too high. In rev-vdW-DF2, 29 differences between them of over 0.2 eV (0.87 on average) were 58% off, and 86% had the right sign. So rev-vdW-DF2 missed our pass mark (0.2 eV and 25%, with differences under 50% off and 85% right in sign). RPBE met it. Trends between faces are barely tested. No measured case had a halogen, a precursor or a large ligand, or was on Mo or a silicide. In all 26 whole reactions that were checked against tabulated enthalpies (of metal halides, carbonyls and RuO₄), all four methods put the way from the gaseous precursor to the film too far uphill, by a mean 1.6 to 1.9 eV a molecule (47% to 57% of the mean size). Their spread doesn't show this error, and how it's shared among the steps is unknown."], "members": [{"member": "C49-TiSi₂(021)", "note": "Ti(CH3)Cl3* is taken as it lands from the gas, with no full bond from its Ti to the slab. A form with one may be much lower, and may be the one in which it lands on another face. SiH3Cl* is taken as it lands from the gas, with no full bond from its Si to the slab. A form with one may be much lower, and may be the one in which it lands on another face. Ti(CH3)Cl2* moves an atom of the slab by 1.48 Å, so it doesn't simply lie on the face as that was cut. ", "rev-vdW-DF2": 1.06, "r²SCAN+rVV10": 1.2, "optB88-vdW": 1.27, "RPBE": 1.84}, {"member": "C54-TiSi₂(111)", "note": "SiH3Cl* is taken as it lands from the gas, with no full bond from its Si to the slab. A form with one may be much lower, and may be the one in which it lands on another face. SiH3Cl* has a pose 0.24 eV lower in rev-vdW-DF2 that counts as broken, though its Si–H distance is only 1.93 Å, so its energy depends on where a bond is taken to end.", "r²SCAN+rVV10": 1.07, "optB88-vdW": 1.18, "RPBE": 1.42}, {"member": "C54-TiSi₂(131)", "rev-vdW-DF2": 1.53, "r²SCAN+rVV10": 1.62, "optB88-vdW": 1.49, "RPBE": 1.51}, {"member": "Ti₅Si₃(0001)", "note": "In DFT a rough band between a minimum of the reactants and one of the products showed no saddle above both, so the top is the highest minimum on it. Ti(CH3)Cl3* has no spin in r²SCAN+rVV10, which would make the slab a stronger magnet. Its energy includes rev-vdW-DF2's change with spin less the clean slab's, of -0.03 eV. Ti(CH3)Cl3* had the program's warning on its electronic state: unconfirmed state. SiH3* has no spin in r²SCAN+rVV10, which would make the slab a stronger magnet. Its energy includes rev-vdW-DF2's change with spin less the clean slab's, of -0.02 eV. SiH3* had the program's warning on its electronic state: unconfirmed state. Ti(CH3)Cl2* has no spin in r²SCAN+rVV10, which would make the slab a stronger magnet. Its energy includes rev-vdW-DF2's change with spin less the clean slab's, of -0.03 eV. Ti(CH3)Cl2* had the program's warning on its electronic state: unconfirmed state. SiH3Cl* has no spin in r²SCAN+rVV10, which would make the slab a stronger magnet. Its energy includes rev-vdW-DF2's change with spin less the clean slab's, of -0.01 eV. SiH3Cl* had the program's warning on its electronic state: unconfirmed state. The top has no spin in r²SCAN+rVV10, which would make the slab a stronger magnet. Its energy includes rev-vdW-DF2's change with spin less the clean slab's, of -0.01 eV. The top had the program's warning on its electronic state: unconfirmed state. The minimum just before the top, with the reactants side by side, lies 0.12 eV below them apart, so the barrier from there is that much higher.", "rev-vdW-DF2": 1.15, "r²SCAN+rVV10": 1.18, "optB88-vdW": 1.12, "RPBE": 1.22}]}]}